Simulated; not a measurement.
{"formula": "KHoCr2O8", "space_group": "P-3m1", "property": "relaxed structure and formation energy", "method": {"name": "r²SCAN", "program": "our DFT code", "known_error": "On compounds of trivalent lanthanides with 4f in the core in our tests, it missed measured volumes by 1.5% and five formation enthalpies by 0.1 eV per atom on average. Its competing phases and elements may have used any of our builds. Put on one zero, their energies agreed within 0.13 meV per atom in nine of ten, but about one magnetic run in fifty ended in another state."}, "notes": ["A learned potential took the relaxation's first steps, and DFT finished it. No distortion of lower symmetry was looked for, except any that an order of spins or orbitals brings, so the crystal may be unstable against one.", "The hull is built from a list of measured and predicted phases of these elements, in the same method. Most of those were relaxed by a learned potential and then loosely by DFT, which in a few left the potential's cell as it was.", "A label such as O1 counts that element's sites, in the structure's order.", "Our list of phases has no other structure of this formula, so none was compared.", "Ho is calculated as trivalent, with its 4f electrons held in the core, so their moment and levels are left out. Its PAW file is pslibrary's, regenerated with an added f projector that was set by agreement with VASP.", "Holding 4f in the core leaves false steps in formation energy from one lanthanide to the next. In our tests against measurement, and relative to La₂O₃, the sesquioxides in plain r²SCAN are bound too weakly by 0.4 eV for each Pr, 0.25 for Nd and 0.1 for Sm, and too strongly by up to 0.1 for Tb to Er and 0.2 for Tm. Gd's and Lu's, with 4f in the valence, are 0.15 and 0.2 too weak on that scale. The steps are smaller in alloys. The energy above the hull mostly cancels these steps. A frozen 4f shell overstates the lanthanides' contraction. In our r²SCAN tests against measured cells, insulators' volumes were typically 2% too large with Pr or Nd and 1 to 2% too small with Dy to Tm, against 0.5% too large with Y, La or Lu.", "The gap in r²SCAN is usually too narrow, but the 4f levels that are left out, above all Pr's and Tb's, can really lie inside a wide gap, and make the real one narrower still."], "structure": {"cell": {"a": 5.685, "c": 7.428}, "sites": [["K", "1a", 0, 0, 0], ["Ho", "1b", 0, 0, 0.5], ["Cr", "2d", "1/3", "2/3", 0.2377], ["O", "2d", "1/3", "2/3", 0.0234], ["O", "6i", 0.1747, 0.8253, 0.311]], "relaxed_in": "r²SCAN", "before_relaxation": {"source": "a calculated one from the Alexandria database", "space_group": "P-3m1", "cell": {"a": 5.763, "c": 7.665}, "sites": [["K", "1a", 0, 0, 0], ["Ho", "1b", 0, 0, 0.5], ["Cr", "2d", "1/3", "2/3", 0.2451], ["O", "2d", "1/3", "2/3", 0.0339], ["O", "6i", 0.1743, 0.8257, 0.3167]]}}, "values": {"formation_energy_eV_per_atom": -2.408, "energy_above_hull_meV_per_atom": 0, "band_gap_eV": 2.9, "gap_is_direct": true, "least_direct_gap_eV": 2.9, "density_g_per_cm3": 3.48, "volume_Å3_per_atom": 17.32, "magnetic_order_without_4f_moments": "none", "dimensions_of_bonding": 3, "is_polar": false, "nearest_neighbours_Å": {"Cr–O": 1.59, "Ho–O": 2.22, "K–O": 2.88}, "neighbours": {"K": "12 O (6 at 2.88 and 6 at 3.29 Å)", "Ho": "6 O at 2.22 Å [HoO₆ octahedron, angles 84 to 96°]", "Cr": "4 O (1 at 1.59 and 3 at 1.65 Å) [CrO₄ tetrahedron]", "O1": "1 Cr at 1.59 Å and 3 K at 3.29 Å", "O2": "1 Cr at 1.65 Å, 1 Ho at 2.22 Å and 1 K at 2.88 Å"}, "shortest_distances_of_other_pairs_Å": {"K–Ho": 3.71, "K–Cr": 3.73, "Ho–Cr": 3.82}, "lowest_mixture_of_other_formulas": [{"formula": "Ho2Cr3O12", "space_group": "Fddd", "share_of_atoms": 0.708, "formation_energy_eV_per_atom": -2.495, "structure_is_by_analogy": true}, {"formula": "K2CrO4", "space_group": "Pnma", "share_of_atoms": 0.292, "formation_energy_eV_per_atom": -2.149, "structure_is_from": "the Materials Project"}], "energy_above_that_mixture_meV_per_atom": -14}, "notes_on_the_results": {"notes": ["Through its 6 O, Ho shares corners with 6 Cr. Through its 4 O, Cr shares corners with 3 Ho. That count leaves out K.", "The formation energy is relative to bcc K, hcp Ho (taken without spin, though weak 5d moments would lower that metal by about 20 meV per atom in r²SCAN with 4f frozen), antiferromagnetic bcc Cr and O₂ molecules.", "The relaxed crystal is itself among the listed phases, one from Alexandria.", "No moments survive from a start with parallel spins.", "The band gap is direct, at Γ."]}, "run_times": {"relaxation_and_ground_state": ["The learned potential PET-OMat, first guess at the structure, which DFT may not use (12 atoms): 13 s on 4 vCPUs (Intel Xeon).", "Our DFT code, r²SCAN single point, 2 runs (12 atoms): 9 s (48 k-points, spin-polarised) and 14 s (240 k-points) on 4 vCPUs (Intel Xeon).", "Our DFT code, r²SCAN relaxation (12 atoms, 48 k-points, 6 steps): 19 s on 4 vCPUs (Intel Xeon).", "Our DFT code, r²SCAN single point with band energies, 2 runs (12 atoms, 48 k-points): 8 s (bands at 8 k-points) and 17 s (bands at 38 k-points) on 4 vCPUs (Intel Xeon).", "Together these used 5.3 vCPU-minutes."]}}